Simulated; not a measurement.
{"formula": "Na2OsCdH6", "space_group": "P-3m1", "property": "refractive index and optical absorption", "method": {"name": "r²SCAN by independent particles, moved to HSE06's gap, without excitons, local fields, phonons or spin–orbit coupling", "program": "dft", "known_error": "In our tests on 54 crystals with direct gaps over 1.2 eV, it missed the refractive index measured below the gap by 3% on average, while Abbe numbers were about a quarter too high, and absorption near the edge was often only half the measured."}, "notes": ["If p, d or f levels of Os form a band edge, spin–orbit coupling mixes them, which can brighten a weak or forbidden transition, though not one that parity forbids.", "If this gap lies between the filled and the empty d levels of Os, excitations within that shell can absorb light far below it.", "The onsets share the error of HSE06's gap. In our tests on 13 compounds of Ru, Rh or Os without moments, to which it gave under 2.3 eV, HSE06's gap was always wider than the measured one, by 0.35 eV on average.", "The remaining notes are on the crystal's structure and ground state.", "The gap in r²SCAN is typically 20 to 30% too narrow, by our tests."], "caution": "Some of these results are doubtful; see the notes after them.", "structure": {"cell": {"a": 5.357, "c": 5.255}, "sites": [["Na", "2d", "1/3", "2/3", 0.1306], ["Os", "1a", 0, 0, 0], ["Cd", "1b", 0, 0, 0.5], ["H", "6i", 0.156, 0.844, 0.8259]], "relaxed_in": "r²SCAN", "starting_structure": "a calculated one from the Alexandria database"}, "values": {"refractive_index_at_long_wavelengths": 1.92, "electronic_permittivity": 3.71, "refractive_index_at_589_nm": 1.98, "refractive_index_at_589_nm_by_polarisation": {"across c": 1.85, "along c": 2.22}, "birefringence_at_long_wavelengths": 0.317, "birefringence_at_589_nm": 0.368, "abbe_number": 21, "onset_of_direct_absorption_at_1_per_μm_eV": 3.82, "onset_above_band_gap_eV": 0.65, "onset_of_direct_absorption_at_10_per_μm_eV": 4.41, "direct_absorption_at_589_nm_per_μm": 0, "efficiency_of_an_ideal_solar_cell_0.5_μm_thick_by_direct_absorption_percent": 0.3}, "ground_state": {"method": "r²SCAN", "program": "dft", "energy_above_hull_meV_per_atom": 33, "magnetic_order": "none"}, "notes_on_the_results": {"notes": ["Every transition is moved up by 0.84 eV, which makes the least direct gap 3.46 eV, as in HSE06. The band gap in HSE06 is 3.17 eV, and without phonons nothing is absorbed between the two.", "The transition across r²SCAN's least direct gap, at L, is forbidden or nearly so: its Kane energy 2|p|²/m is under 0.01 eV. The first transition at that point whose mean Kane energy is 1 eV or more lies 2.62 eV higher.", "Direct absorption that is under 1 per μm, but can still matter in a thick piece, begins at the least direct gap of 3.46 eV.", "The polarisations' onsets lie close together: their spread, from where one reaches 1 per μm to where all do, is 0.01 eV.", "Up to 10 eV, the mean ε₂, smoothed by 0.1 eV, has peaks of 1.3 at 4.6 eV, 6.2 at 6.4 eV, 5.2 at 7.5 eV and 5.2 at 8.8 eV.", "Sunlight (AM1.5G) offers 1.1 mA/cm² above the band gap of 3.17 eV, of which a film 500 nm thick on a mirror, with no reflection at its front, absorbs 0.1 by direct transitions. With only the radiative loss of a perfect absorber with that gap, a film's efficiency would be 0.3%.", "Spin–orbit coupling, which is left out, narrows the least direct gap by 0.12 eV, and may move the onsets by as much."]}, "run_times": {"this_property": ["HSE06 single point with band energies (10 atoms, 5×5×5 k-mesh, bands at 5 k-points): 19 s on 16 vCPUs (Intel Xeon).", "r²SCAN single point with independent-particle optics (10 atoms, 144 k-points, 65 bands, k·p interpolation between the k-points): 20 s on 4 vCPUs (Intel Xeon).", "r²SCAN single point with independent-particle optics (10 atoms, 144 k-points, 1 k-point for the optics, 21 empty bands): 11 s on 4 vCPUs (Intel Xeon).", "Together these used 7.1 vCPU-minutes."]}}